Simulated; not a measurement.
{"fragment": "CH3NH", "formula": "CH4N", "face": "γ-TiAl(110)", "about": "Part of a network of reactions for the thermal atomic layer deposition of TiAl on itself. The slab was cut from the crystal at rev-vdW-DF2's lattice (a = 2.808, c = 4.064 Å), and is 8.4 Å thick, with its lowest 57% of atoms held and Al outermost. Its indices are those of the usual four-atom cell, whose a is √2 times that one. In rev-vdW-DF2 it had the lowest surface energy, by only 1 to 3%, of 8 endings of 5 low-index faces that aren't polar, each in its smallest cell, at chemical potentials midway between those of the film's equilibria with its two neighbouring solids. In rev-vdW-DF2's tests of this slab with Cl, CO and an adatom, a finer k-mesh than the energies' moved an energy of adsorption by up to 0.02 eV (1.3%), a wider cell (where the site was the same) by 0.02 eV (1.4%), and more held layers by 0.09 eV (6.0%), where the percentages are of those energies' mean size. The film is taken to be this form of the crystal, though it may grow in another, or be amorphous. The clean slab has no moment in rev-vdW-DF2, but r²SCAN+rVV10 has a magnetic state that is 5 meV an atom lower, which isn't used.", "method": "Plane-wave PAW DFT. rev-vdW-DF2 made the structures and vibrations, from starts that learned potentials proposed, and r²SCAN+rVV10, optB88-vdW and RPBE are single points on those structures. optB88-vdW is close kin to rev-vdW-DF2, so their agreement shows little, and RPBE has no dispersion, so it binds large fragments too weakly. A star marks what is adsorbed. Each fragment is alone in its cell on a clean face, where a film that grows is crowded and rough. Energies are electronic, with no zero-point energy unless they say so. The slab is Al48Ti36, with its lowest 48 atoms held, in a cell of 1.37 nm² by 25 Å, with a dipole correction. Its k-mesh is 2×2 shifted for structures and 3×3 for energies, which are extrapolated from a Gaussian smearing of 0.2 eV. Each energy had a search for lower electronic states. rev-vdW-DF2's also tested for a magnet, and the other methods have spin only where it found one. Free molecules and solids were relaxed in rev-vdW-DF2 too, in cells and meshes of their own, and each method has one cutoff for them and the slab. Atoms count as bonded within 1.22 times the sum of their covalent radii plus 0.1 Å, and hollows of different stacking aren't told apart. Wavenumbers are with the slab held still, so by the reduced mass the stretch of a bond to one of its atoms is too low, by up to about half where that atom is much the lighter.", "search": "The learned potential PET-MAD relaxed 40 starts, which were made by docking it at random sites. It then tried 16 changes to the lowest. Another learned potential relaxed 96 more starts. DFT relaxed 2 of the proposed structures.", "known_errors": ["Against 9 binding energies of H, O and small molecules on Ru, Rh and Ir, derived from measurements, the mean absolute error was 0.33 eV (29% of the mean size) in rev-vdW-DF2, 0.49 (43%) in r²SCAN+rVV10, 0.33 (29%) in optB88-vdW and 0.29 (25%) in RPBE. In rev-vdW-DF2, all of them were too strong. RPBE's error is mostly that of NH₃ and two alkanes, which it binds too weakly or not at all. In rev-vdW-DF2, 7 differences between them of over 0.2 eV (0.61 on average) were 25% off, and 100% had the right sign. So rev-vdW-DF2 missed our pass mark (0.2 eV and 25%, with differences under 50% off and 85% right in sign). Trends between faces are barely tested. No measured case had a halogen, a precursor or a large ligand, or was on Mo or a compound.", "A random 75 early fragments were searched again, about three times as hard and from another seed. In rev-vdW-DF2 that found a state over 0.1 eV lower (3% of a mean formation energy) in 6 of them, by at most 0.8 eV. The larger ones among them had had about 50 to 65 starts on PET-MAD, where later ones have 112."], "formation_energy_eV": {"reaction": "CH4(g) + NH3(g) → CH3NH* + 1.5 H2(g)", "rev-vdW-DF2": -0.06, "r²SCAN+rVV10": 0.03, "optB88-vdW": -0.14, "RPBE": 0.62, "range": "0.76 eV, 358% of their mean size (0.17 eV without RPBE)", "signs": "differ, but only by RPBE's"}, "in_rev-vdW-DF2": {"bonded": "N to 2 Al", "bonds_to_the_slab_Å": {"N5–Al(s)": [1.99, 1.99]}, "own_bonds_Å": {"C1–H2": 1.1, "C1–H3": 1.1, "C1–H4": 1.1, "C1–N5": 1.49, "N5–H6": 1.03}, "bader_charge_e": -0.91, "bader_charges_e": {"C1": 0.29, "H2": 0.01, "H3": 0.01, "H4": 0.01, "N5": -1.58, "H6": 0.35}, "work_function_eV": {"clean": 4.29, "with_it": 3.93}, "largest_move_of_a_slab_atom_Å": 0.14, "wavenumbers_cm-1": "86 140 161 241 366 392 826 977 1018 1107 1297 1396 1439 1451 2927 2992 3008 3314", "structure_Å": "C1 0.00 0.00 2.54; H2 -1.02 0.01 2.14; H3 0.13 0.89 3.18; H4 0.12 -0.90 3.17; N5 0.97 0.00 1.41; H6 1.93 0.00 1.79; Al(s) 0.87 1.44 0.05; Al(s) 0.87 -1.45 0.05"}, "run_times": ["a search for a fragment's poses with the learned potential PET-MAD (90 atoms): 152 s on 16 vCPUs (AMD EPYC).", "relaxations with a learned potential, and not DFT (90 atoms): 12 s on one shared H100.", "rev-vdW-DF2 relaxation of a slab, 3 runs (84 to 90 atoms): 24 to 390 s each on 16 vCPUs (AMD EPYC, Intel Xeon).", "rev-vdW-DF2 single point on a slab, with a search for lower electronic states, 3 runs (84 to 90 atoms): 22 to 401 s each on 16 vCPUs (AMD EPYC, Intel Xeon).", "r²SCAN+rVV10 single point on a slab, with a search for lower electronic states, 2 runs (84 to 90 atoms): 85 to 268 s each on 16 vCPUs (AMD EPYC, Intel Xeon).", "optB88-vdW single point on a slab, with a search for lower electronic states, 2 runs (84 to 90 atoms): 35 to 177 s each on 16 vCPUs (AMD EPYC, Intel Xeon).", "RPBE single point on a slab, with a search for lower electronic states, 2 runs (84 to 90 atoms): 26 to 35 s each on 16 vCPUs (AMD EPYC).", "rev-vdW-DF2 force constants of an adsorbate by finite differences in the DFT code (90 atoms): 694 s on 16 vCPUs (Intel Xeon)."]}